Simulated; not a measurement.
{"formula": "K4Pb3O8", "space_group": "R-3m", "property": "orbital make-up of the electronic states", "method": {"name": "r²SCAN, with Löwdin's projections of the states", "program": "our DFT code", "known_error": "In our tests on 61 crystals, our DFT code and VASP agreed within 0.05 eV on a centre and 1 point on a share nine times in ten, but another choice of orbitals often changes a share by 10 to 60% of itself, and typically moves a centre by 0.1 eV, or by 0.3 for an early metal's d and 0.7 for a metal's p."}, "notes": ["Our DFT code projects the states on free atoms' orbitals, made orthogonal by Löwdin's method, and our own script averages over energy, so counts and shares are approximate.", "A shell's centre is the mean energy of the middle 80% of its filled states, over all its element's atoms, and its marks are the means around their 10% and 90% points. Its count includes its share of the bonds, so a formally empty shell has one too.", "What a shell has below the lowest energy that is counted, as in the 2s bands of N, O and F, is left out, so its count can be short.", "Energies are from the valence-band top, and states are counted down to −12 eV, or −17 for K 3p and Pb 6s. A shell may have gaps between its marks, so its centre is a mean and needn't be a level. Weight in a distant band can pull a mark far out, and the centre too.", "The shares of the highest filled and the lowest empty state are means over any states that are degenerate with them. Those within 0.3 eV can differ, since a flatter band nearby can outweigh that state.", "These states are calculated without spin–orbit coupling, which would split Pb 6p."], "caution": "Some of these results are doubtful; see the notes after them.", "values": {"filled_shells": {"K 3p": {"electrons_per_atom": 5.9, "centre_eV": -11.92, "lower_mark_eV": -12.7, "upper_mark_eV": -10.7}, "Pb 6s": {"electrons_per_atom": 1.0, "centre_eV": -6.52, "lower_mark_eV": -6.9, "upper_mark_eV": -5.7}, "Pb 6p": {"electrons_per_atom": 0.9, "centre_eV": -2.75, "lower_mark_eV": -3.5, "upper_mark_eV": -1.7}, "O 2p": {"electrons_per_atom": 5.0, "centre_eV": -1.36, "lower_mark_eV": -4.1, "upper_mark_eV": -0.3}}, "shares_within_0.3_eV_of_the_valence_band_top_percent": {"O 2p": 96, "the rest": 4}, "shares_within_0.3_eV_of_the_conduction_band_bottom_percent": {"O 2p": 41, "Pb 6s": 17, "the rest": 42}, "shares_of_the_highest_filled_state_percent": {"O 2p": 97, "the rest": 3}, "shares_of_the_lowest_empty_state_percent": {"O 2p": 37, "Pb 6s": 16, "the rest": 47}}, "structure": {"cell": {"a": 6.838, "c": 19.762}, "sites": [["K", "3a", 0, 0, 0], ["K", "3b", 0, 0, 0.5], ["K", "6c", 0, 0, 0.3549], ["Pb", "9d", 0.5, 0, 0.5], ["O", "6c", 0, 0, 0.2262], ["O", "18h", 0.1468, 0.8532, 0.107]], "relaxed_in": "r²SCAN", "starting_structure": "a calculated one from the Alexandria database"}, "ground_state": {"method": "r²SCAN", "program": "our DFT code", "energy_above_hull_meV_per_atom": 77, "magnetic_order": "none"}, "notes_on_the_results": {"notes": ["The highest energy at which K 3p holds most of the states is −10.69 eV, and the next band begins 3.75 eV above that.", "The rest of the states lies in shells that aren't named, such as most elements' outer s, or in no orbital, as between the atoms. At the conduction-band bottom it is so large that the named shells are a poor description. Most metals' empty p shells aren't projected on, so their neighbours' counts and shares take in part of that weight.", "The remaining notes are on the crystal's structure and ground state.", "At its size, the gap in r²SCAN is typically 20 to 40% too narrow, by our tests, and can be under half the real one."]}, "run_times": {"this_property": ["Our DFT code, r²SCAN single point with density of states (15 atoms, 5×5×5 k-mesh, 10×10×10 k-mesh for the density of states): 26 s on 16 vCPUs (Intel Xeon)."]}}